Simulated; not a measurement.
{"formula": "GeSi2As4", "space_group": "I-42m", "property": "relaxed structure and formation energy", "method": {"name": "r²SCAN", "program": "dft", "known_error": "On compounds other than oxides and halides in our tests, it missed measured formation enthalpies by 0.06 eV per atom and volumes by 1.6% on average. Its competing phases and elements may have used any of our builds. Put on one zero, their energies agreed within 0.13 meV per atom in nine of ten, but about one magnetic run in fifty ended in another state."}, "notes": ["A learned potential took the relaxation's first steps, and DFT finished it. No distortion of lower symmetry was looked for, except any that an order of spins or orbitals brings, so the crystal may be unstable against one.", "The hull is built from a list of measured and predicted phases of these elements, in the same method. Most of those were relaxed by a learned potential and then loosely by DFT, which in a few left the potential's cell as it was.", "Our list of phases has no other structure of this formula, so none was compared."], "caution": "Some of these results are doubtful; see the notes after them.", "structure": {"cell": {"a": 5.351, "c": 10.92}, "sites": [["Ge", "2a", 0, 0, 0], ["Si", "4d", 0, 0.5, 0.25], ["As", "8i", 0.2219, 0.2219, 0.3837]], "relaxed_in": "r²SCAN", "before_relaxation": {"source": "a calculated one from the Alexandria database", "space_group": "I-42m", "cell": {"a": 5.384, "c": 11.041}, "sites": [["Ge", "2a", 0, 0, 0], ["Si", "4d", 0, 0.5, 0.25], ["As", "8i", 0.2168, 0.2168, 0.3845]]}}, "values": {"formation_energy_eV_per_atom": -0.032, "energy_above_hull_meV_per_atom": 70, "cohesive_energy_eV_per_atom": 3.56, "band_gap_eV": 0.26, "gap_is_direct": false, "least_direct_gap_eV": 0.72, "density_g_per_cm3": 4.55, "volume_Å3_per_atom": 22.34, "magnetic_order": "none", "dimensions_of_bonding": 3, "is_polar": false, "nearest_neighbours_Å": {"Si–As": 2.4, "Ge–As": 2.46}, "neighbours": {"Ge": "4 As at 2.46 Å [GeAs₄ tetrahedron, angles 105 to 118°]", "Si": "4 As at 2.40 Å [SiAs₄ tetrahedron, angles 105 to 112°]", "As": "2 Si at 2.40 Å and 1 Ge at 2.46 Å"}, "shortest_distances_of_other_pairs_Å": {"Si–Si": 3.78, "Ge–Si": 3.82}, "lowest_mixture_of_other_formulas": [{"formula": "SiAs2", "space_group": "Pbam", "share_of_atoms": 0.429, "formation_energy_eV_per_atom": -0.113, "structure_is_from": "the Materials Project"}, {"formula": "GeSi2As3", "space_group": "C2/m", "share_of_atoms": 0.429, "formation_energy_eV_per_atom": -0.105, "structure_is_from": "OQMD"}, {"formula": "GeAs", "space_group": "C2/m", "share_of_atoms": 0.143, "formation_energy_eV_per_atom": -0.061, "structure_is_from": "the Materials Project"}], "energy_above_that_mixture_meV_per_atom": 70}, "notes_on_the_results": {"notes": ["With a gap as narrow as this crystal's, r²SCAN can put the wrong valley lowest, as it does in Ge.", "Through its 4 As, Ge shares corners with 8 Si. Through its 4 As, Si shares corners with 4 Ge and 4 Si (Si–As–Si 104°).", "The formation energy is relative to diamond Ge, diamond Si and black As (not its usual form).", "No moments survive from a start with parallel spins.", "The band gap is indirect, from Γ to the zone-boundary point k = (0, 0, 1). The least direct gap lies at a point near k = (0, 0, 0.1). Here k is in the reciprocal axes of the conventional cell.", "In r²SCAN, a gap as narrow as this crystal's is often half the real one, or less."]}, "run_times": {"relaxation_and_ground_state": ["The learned potential PET-MAD, first guess at the structure, which DFT may not use (7 atoms): 16 s on 4 vCPUs (AMD EPYC).", "r²SCAN single point, 2 runs (7 atoms): 6 s (75 k-points, spin-polarised) and 7 s (245 k-points) on 4 vCPUs (AMD EPYC).", "r²SCAN relaxation (7 atoms, 147 k-points, 6 steps): 11 s on 4 vCPUs (AMD EPYC).", "r²SCAN single point with band energies, 4 runs (7 atoms, 147 k-points): from 5 s (bands at 6 k-points) to 14 s (bands at 91 k-points) on 4 vCPUs (AMD EPYC), summing to 32 s.", "Together these used 4.8 vCPU-minutes."]}}